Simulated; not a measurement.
{"formula": "Y3Rh", "space_group": "Cmcm", "property": "magnetic ground state among collinear orders", "method": {"name": "r²SCAN", "program": "dft", "known_error": "On metals with no moment on V to Ni or in an f shell in our tests, it told rightly whether a magnet has a net moment or is an antiferromagnet in 4 of 7, gave moments to 7 of 18 that have no magnetic order, and made weak magnets' moments several times too large. Its competing phases and elements may have used any of our builds. Put on one zero, their energies agreed within 0.13 meV per atom in nine of ten, but about one magnetic run in fifty ended in another state."}, "notes": ["The moments are spins alone, and a site's is that within a sphere whose radius is about 0.4 of its atom's shortest bond.", "A label such as Y1 counts that element's sites, in the structure's order.", "The polarisation is averaged over about 0.1 eV."], "caution": "Some of these results are doubtful; see the notes after them.", "values": {"magnetic_order": "ferromagnetic", "kind_of_order_is_decided_in_this_method": false, "net_moment_μB_per_formula_unit": 0.74, "magnetisation_T": 0.079, "site_moments_μB": {"Y1": 0.08, "Y2": 0.07, "Rh": 0.05}, "spin_polarisation_at_fermi_level_percent": 27, "list_of_orders": [{"order": "parallel spins", "energy_meV_per_magnetic_atom": 0}, {"order": "no moments", "energy_meV_per_magnetic_atom": 7.3}]}, "structure": {"cell": {"a": 3.78, "b": 12.24, "c": 9.455}, "sites": [["Y", "4c", 0, 0.0789, 0.25], ["Y", "8f", 0, 0.3596, 0.0686], ["Rh", "4c", 0, 0.7528, 0.25]], "relaxed_in": "r²SCAN", "starting_structure": "a calculated one from the Open Quantum Materials Database"}, "ground_state": {"method": "r²SCAN", "program": "dft", "energy_above_hull_meV_per_atom": 37}, "notes_on_the_results": {"notes": ["By their coarse meshes of k-points, the list's energies can be several meV off.", "The crystal lies 37 meV per atom above another structure of this formula, one from the Materials Project in space group Pnma.", "The magnetic order is undecided, since a rougher run with opposed spins, which are slight within the atomic spheres, ended near or below parallel spins and wasn't followed up. The values are for the lowest of the other states. DFT often gives a metal weak moments that the real one lacks, so this one's may not be real.", "No state is clearly lower than this one, of those found from nine collinear starts. The list's distances and energies, per Y or Rh atom, are from rougher runs with fewer k-points, on the structure relaxed from parallel spins. With the two compared states relaxed and with the full k-points, the best other state lies 5.4 meV per Y or Rh atom higher. One rougher run, whose opposed spins are slight within the atomic spheres, ended 2.8 meV per Y or Rh atom above parallel spins, and isn't counted among the other states. So parallel spins may lead by less or not at all."]}}